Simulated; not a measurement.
{"formula": "BaF2", "space_group": "Fm-3m", "property": "relaxed structure and ground state", "method": {"name": "LDA", "program": "dft", "in_general": "The crystal is relaxed with density functional theory in a plane-wave PAW code, using LDA, the local density approximation, with spin. DFT starts from a learned potential's guess (PET-MAD or PET-OMat) where that lies near the starting structure, and from the starting structure too where the guess goes far. A few collinear magnetic orders are tried wherever a moment survives, and the relaxation keeps the starting symmetry unless such an order lowers it. All this is at 0 K, for perfectly ordered crystals, without zero-point energy, spin–orbit coupling, a Hubbard U or long-range dispersion forces.", "caveats": ["Its PAW files were made for PBE, and in tests two programs' LDA formation energies typically differed by 0.01 eV per atom, and by 0.02 in oxides."]}, "values": {"volume_Å3_per_atom": 18.41, "density_g_per_cm3": 5.27, "formation_energy_eV_per_atom": -4.125, "band_gap_eV": 6.76, "least_direct_gap_eV": 6.93, "magnetic_order": "none"}, "structure": {"cell": {"a": 6.045}, "sites": [["Ba", "4a", 0, 0, 0], ["F", "8c", 0.25, 0.25, 0.25]], "relaxed_in": "LDA", "starting_structure": "a measured one from the Crystallography Open Database", "before_relaxation": {"space_group": "Fm-3m", "cell": {"a": 6.2}, "sites": [["Ba", "4a", 0, 0, 0], ["F", "8c", 0.25, 0.25, 0.25]]}}, "measured": ["Measured at an unlisted temperature: a = 6.200 Å (Wyckoff, Crystal Structures, volume 1, 1963; COD 9009004). The relaxed volume is 7.3% smaller."], "notes_on_the_results": {"notes": ["Relaxed BaF₂: space group Fm-3m, 3 atoms in the primitive cell, 18.41 Å³ per atom, 5.27 g/cm³", "Neighbours: Ba has 8 F at 2.62 Å [BaF₈ cube]. F has 4 Ba at 2.62 Å.", "Formation energy: −4.125 eV per atom, from bcc Ba (space group Im-3m) and F₂ molecules.", "Magnetism: no moments survive from a start with parallel spins.", "Band gap (LDA): 6.76 eV, indirect, from a point near k = (0.47, 0.47, 0) to Γ. The least direct gap is 6.93 eV, at Γ. Here k is in the reciprocal axes of the conventional cell."]}, "run_times": {"this_calculation": ["LDA single point, 2 runs (3 atoms): 2 s (6×6×6 k-mesh, spin-polarised) and 2 s (9×9×9 k-mesh) on 4 vCPUs (AMD EPYC).", "LDA relaxation (3 atoms, 6×6×6 k-mesh, 5 steps): 3 s on 4 vCPUs (Intel Xeon).", "LDA single point with band energies, 2 runs (3 atoms, 6×6×6 k-mesh): 1 s (bands at 46 k-points) and 1 s (bands at 11 k-points) on 4 vCPUs.", "Together these used 36 vCPU-seconds."]}}